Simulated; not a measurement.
{"fragment": "SiH3", "formula": "SiH3", "covered_by": "W*, 23 in the cell, or 18.5 a nm²", "face": "tetragonal WSi₂(112)", "about": "Part of a network of reactions for the thermal atomic layer deposition of WSi2 on itself. The slab was cut from the crystal at rev-vdW-DF2's lattice (a = 3.226, c = 7.858 Å), and is 8.4 Å thick, with its lowest 57% of atoms held and Si outermost. In rev-vdW-DF2 it had the lowest surface energy of 19 endings of 9 low-index faces that aren't polar, each in its smallest cell, at chemical potentials midway between those of the film's equilibria with its two neighbouring solids. In rev-vdW-DF2's tests of this slab with Cl, CO and an adatom, a finer k-mesh than the energies' moved an energy of adsorption by up to 0.005 eV (0.3%), a wider cell (where the site was the same) by 0.04 eV (2.4%), and more held layers by 0.09 eV (5.5%), where the percentages are of those energies' mean size. Its outer atoms shift off their symmetric places, in patterns that lie within 0.02 eV a cell of one another. The film is taken to be this form of the crystal, though it may grow in another, or be amorphous.", "method": "Plane-wave PAW DFT in our DFT code. rev-vdW-DF2 made the structures and vibrations, from starts that learned potentials proposed, and r²SCAN+rVV10, optB88-vdW and RPBE are single points on those structures. optB88-vdW is close kin to rev-vdW-DF2, so their agreement shows little. RPBE has no dispersion, so it binds large fragments too weakly, to the slab and to each other. A star marks what is adsorbed. Energies are electronic, with no zero-point energy unless they say so. PET-MAD ran with D3 dispersion. The slab is W24Si60, with its lowest 48 atoms held, in a cell of 1.24 nm² by 27.5 Å, with a dipole correction. Its k-mesh is 2×2 shifted for structures and 3×3 for energies, which are extrapolated from a Gaussian smearing of 0.2 eV. Each energy had a search for lower electronic states. rev-vdW-DF2's also tested for a magnet, and the other methods have spin only where it found one. In a bond or a structure the slab's atoms are marked (s) and the layer's (l), and z is from the slab's highest atom under the layer alone. Atoms count as bonded within 1.22 times the sum of their covalent radii plus 0.1 Å, and hollows of different stacking aren't told apart. Wavenumbers are with the slab held still, so by the reduced mass the stretch of a bond to one of its atoms is too low, by up to about half where that atom is much the lighter. The layer is held still too, so the stretch of a heavy atom's bond to one of its light atoms can be several times too low. The layer serves as the surface. Its atoms stay near their places in the lowest arrangement found in which all touch the slab, and none of the slab's moves by over about 1.8 Å. Each energy is taken against that layer alone. Whatever the equation names is added to the whole layer. Whether such a layer would form, or last at a process's temperature, isn't tested here.", "the_layer_alone_in_rev-vdW-DF2": {"copies_by_their_bonds": {"W to 1 Si": 8, "W to 5 Si and 2 W": 5, "W to 2 Si": 4, "W to 3 Si and 1 W": 3, "W to 2 Si and 1 W": 2, "W to 5 Si and 1 W": 1}, "contacts_of_bonding_length_between_copies": {"W–W": 73}}, "known_errors": ["Against 9 binding energies of H, O and small molecules on Ru, Rh and Ir, derived from measurements, the mean absolute error was 0.33 eV (29% of the mean size) in rev-vdW-DF2, 0.49 (43%) in r²SCAN+rVV10, 0.33 (29%) in optB88-vdW and 0.29 (25%) in RPBE. In rev-vdW-DF2, all of them were too strong. RPBE's error is mostly that of NH₃ and two alkanes, which it binds too weakly or not at all. In rev-vdW-DF2, 7 differences between them of over 0.2 eV (0.61 on average) were 25% off, and 100% had the right sign. So rev-vdW-DF2 missed our pass mark (0.2 eV and 25%, with differences under 50% off and 85% right in sign). Trends between faces are barely tested. No measured case had a halogen, a precursor or a large ligand, or was on Mo or a compound.", "That check is of clean faces. Among spectators only two values were checked, water's binding among O on Ru and CO's barrier to burning among O on Rh (with 0.44 of a layer, against the measured 0.5), and the mean absolute error was 0.18 eV (20% of the mean size) in rev-vdW-DF2, 0.33 (37%) in r²SCAN+rVV10, 0.18 (21%) in optB88-vdW and 0.27 (30%) in RPBE. These are too few for a pass.", "A lower arrangement may exist. A fragment that is no step's reactant has seldom had such a start.", "Of 161 random states and tops on covered faces, a search twice as long from another seed found one lower by over 0.1 eV for 29 (18%), by 1.12 eV at most, and only a higher one for 25. It found one for 1 of the 2 that had none.", "In 14 random cases with no spin in the narrower cells, VASP's r²SCAN+rVV10 gave the saddles' heights over their two ends within 0.008 eV of this program's on average (1.0% of their mean size), and 0.04 eV at worst."], "search": "The learned potential PET-MAD relaxed 32 starts, and then 16 changes to the lowest. Another learned potential relaxed the lowest again, with more starts. DFT relaxed 5 of the proposed structures.", "reaction": "SiH4(g) → SiH3* + 0.5 H2(g)", "its_energy_eV": {"covered": {"rev-vdW-DF2": -2.83, "r²SCAN+rVV10": -3.22, "optB88-vdW": -2.69, "RPBE": -2.38, "range": "0.84 eV, 30% of their mean size (0.53 eV without RPBE)", "signs": "agree"}}, "in_rev-vdW-DF2": {"bonded": "Si to 3 W; H to 1 W (×2)", "bonds_to_the_slab_Å": {"Si1–W(l)": [2.44, 2.66, 2.67], "H3–W(l)": [1.9], "H4–W(l)": [1.88]}, "own_bonds_Å": {"Si1–H2": 1.49, "Si1–H3": 1.69, "Si1–H4": 1.72}, "bader_charge_e": -0.52, "bader_charges_e": {"Si1": 1.26, "H2": -0.62, "H3": -0.6, "H4": -0.57}, "work_function_eV": {"the_layer_alone": 4.53, "with_it": 4.6}, "wavenumbers_cm-1": "164 226 346 434 526 580 660 1060 1212 1408 1449 2135", "structure_Å": "Si1 0.00 0.00 3.99; H2 -0.34 -0.46 5.37; H3 -0.34 1.63 4.29; H4 1.69 0.07 4.30; W(l) -0.45 -0.70 1.70; W(l) -1.04 2.01 2.57; W(l) 2.21 -0.35 2.54"}, "notes": ["So that value says nothing of the layer's effect, and isn't given."], "doubts": ["Some of these results are doubtful; see the notes after them."], "notes_on_the_results": {"doubts": ["In rev-vdW-DF2 1 of 5 starts of SiH3* didn't stay as they were. The lowest of those became SiH* + 2 H*, 0.40 eV below the given state, which may be short-lived.", "The layer itself may not last. In rev-vdW-DF2 a structure of it in which a copy rose out of contact with the slab lay 0.14 eV lower, and was set aside."]}, "run_times": ["a search for a fragment's layers with the learned potential PET-MAD (112 atoms): 5,081 s on 16 vCPUs (AMD EPYC).", "anneals by molecular dynamics, and relaxations with a learned potential, and not DFT (107 atoms): 39 s on one shared H100.", "relaxations with a learned potential, and not DFT, 2 runs (107 to 111 atoms): 2 to 10 s each on one shared H100.", "rev-vdW-DF2 relaxation of a slab in our DFT code, 10 runs (107 to 111 atoms): 146 to 409 s each on 16 vCPUs (AMD EPYC, Intel Xeon).", "rev-vdW-DF2 single point on a slab in our DFT code, with a search for lower electronic states, 4 runs (107 to 111 atoms): 27 to 498 s each on 16 vCPUs (AMD EPYC, Intel Xeon).", "a search for a fragment's poses with the learned potential PET-MAD (111 atoms): 386 s on 16 vCPUs (Intel Xeon).", "r²SCAN+rVV10 single point on a slab in our DFT code, with a search for lower electronic states, 2 runs (107 to 111 atoms): 187 to 396 s each on 16 vCPUs (AMD EPYC, Intel Xeon).", "optB88-vdW single point on a slab in our DFT code, with a search for lower electronic states, 2 runs (107 to 111 atoms): 53 to 86 s each on 16 vCPUs (AMD EPYC, Intel Xeon).", "RPBE single point on a slab in our DFT code, with a search for lower electronic states, 2 runs (107 to 111 atoms): 47 s each on 16 vCPUs (AMD EPYC).", "rev-vdW-DF2 force constants of an adsorbate by finite differences in our DFT code (111 atoms): 448 s on 16 vCPUs (Intel Xeon)."]}